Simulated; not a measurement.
{"material": "amorphous Ag₈Se₉₂", "family": "infrared chalcogenide glasses", "design": {"base": "Se", "second": "Ag", "second_percent": 8, "third": null, "third_percent": 0, "fourth": null, "fourth_percent": 0}, "nominal_atomic_percent": {"Ag": 8.0, "Se": 92.0}, "method": "One cell of this glass, which learned potentials quenched from the melt and DFT then relaxed. One cell's values scatter about the glass's. The melts were cooled under a load, which was chosen to bring six trial glasses near their measured densities. So fast a quench leaves more disorder than a real glass has, and the composition may really crystallise or unmix. VASP then calculated the cells in r²SCAN+rVV10 at one k-point, without spin. A cell counts as relaxed if no force is over 0.15 eV/Å. A learned potential proposes how the ions follow a strain or a field, and directions in which it slides are pinned. That can leave one cell's modulus a fifth too high. The moduli are Voigt's averages, an upper bound. Neighbours are counted within 0.4 Å of the sum of their covalent radii but not across four-membered rings, and their means are over the atoms. The mean bond length averages each kind of bond's median. The formation energy is from the elements' crystals and molecules, whose runs had their own cutoff and k-meshes, with no correction. The electrons' responses are plain r²SCAN's. The spectrum is of independent electrons on a finer mesh, with the empty bands raised by HSE06's shift. Tauc's line is fitted where α is 100,000 to 400,000 per cm. The index is at 1550 nm, from that spectrum alone. The index leaves out the defects' absorption, below the Tauc gap or under 0.25 eV in r²SCAN. A nearly gapless cell's index can be a fifth from the others'.", "check_against_measurements": {"summary": "Against measurements on chalcogenide films and glasses, this method's mean error, and its root-mean-square error in a change, were: density 3% low and 4% (32 cases, and 1 with no value); Young's modulus 14% low and 20% (32 cases); index 7% high and 11% (18 cases); dielectric constant κ 4% high and 24% (8 cases, and 2 with no value); Tauc gap 22% low and 29% (27 cases). Over amorphous materials of all sorts, they were 1% high and 2% for 50 bond lengths, and 1% high and 13% for 53 coordination numbers. Between like materials the Tauc gap did no better than predicting no change. There were too few cases to judge dielectric constant κ. No formation energy or thermal conductivity was compared.", "properties": {"density": {"bar": "met", "least_change_taken_as_resolved": "10%"}, "Young's modulus": {"bar": "missed, with an error in a change of 20%, against a bar of 13% and 44% for predicting no change", "least_change_taken_as_resolved": "22%"}, "refractive index": {"bar": "missed, with an error in a change of 11%, against a bar of 3.5% and 22% for predicting no change", "least_change_taken_as_resolved": "13%"}, "mean bond length": {"bar": "missed, with an error in a change of 2.7% among films, against a bar of 2% and 22% for predicting no change", "least_change_taken_as_resolved": "4%"}, "mean coordination number": {"bar": "missed, with an error in a change of 13% (15% among films), against a bar of 10% and 69% for predicting no change", "least_change_taken_as_resolved": "17%"}}, "failed": {"Tauc gap, between like materials": "an error in a change of 29%, against a bar of 9% and 24% for predicting no change"}}, "atoms_in_the_cell": {"Ag": 8, "Se": 92}, "density_g_per_cm3": 4.726, "youngs_modulus_gpa": 17.608, "mean_coordination": 2.36, "mean_bond_length_angstrom": 2.446, "formation_energy_ev_per_atom": 0.093, "bulk_modulus_gpa": 14.696, "shear_modulus_gpa": 6.771, "failures": [], "structure_from_the_learned_potential": {"cubic_cell_side_angstrom": 14.038, "positions_angstrom": {"Ag": [[1.442, 1.539, 11.131], [8.22, 7.301, 7.492], [11.76, 6.77, 9.044], [2.869, 1.597, 0.84], [7.626, 8.624, 4.876], [10.801, 2.229, 7.441], [5.044, 4.46, 8.15], [5.883, 11.719, 13.035]], "Se": [[13.338, 9.946, 10.965], [11.426, 0.44, 10.985], [8.645, 3.295, 2.127], [12.507, 5.532, 11.645], [13.16, 0.14, 13.633], [1.556, 12.399, 7.283], [8.972, 1.598, 13.438], [5.152, 7.663, 5.367], [13.117, 2.413, 0.087], [3.502, 12.244, 12.28], [1.836, 13.771, 2.396], [13.495, 2.691, 9.927], [7.774, 4.601, 3.891], [7.114, 2.116, 7.158], [13.311, 0.123, 4.996], [8.444, 12.562, 10.324], [13.747, 13.122, 1.665], [1.559, 5.001, 1.689], [10.508, 13.302, 2.85], [10.087, 11.807, 4.661], [7.333, 0.691, 3.489], [3.433, 5.072, 12.262], [10.8, 4.304, 9.185], [2.784, 9.915, 9.015], [6.392, 5.954, 6.414], [6.725, 13.572, 1.41], [1.504, 10.501, 3.842], [1.189, 1.224, 4.279], [0.473, 3.494, 6.258], [3.135, 12.784, 5.661], [3.463, 7.967, 0.36], [3.112, 3.742, 10.296], [9.811, 8.662, 8.918], [13.614, 9.197, 6.553], [13.801, 6.893, 13.006], [6.536, 13.507, 11.19], [7.806, 11.323, 4.653], [7.02, 6.452, 2.62], [5.61, 9.053, 0.383], [8.109, 10.832, 13.882], [10.3, 2.464, 11.722], [1.862, 11.284, 13.785], [3.432, 7.941, 10.096], [12.971, 3.859, 4.469], [2.329, 5.042, 5.287], [13.308, 11.78, 9.498], [8.649, 9.311, 12.145], [4.779, 11.063, 5.854], [4.528, 3.187, 1.95], [6.812, 2.166, 12.824], [5.497, 10.069, 2.5], [10.118, 12.775, 11.951], [4.319, 0.673, 8.431], [1.217, 3.126, 13.468], [1.478, 5.045, 9.201], [4.886, 12.299, 2.0], [6.763, 4.424, 13.684], [2.414, 13.706, 9.275], [4.781, 6.545, 3.25], [11.194, 12.042, 8.446], [10.274, 6.319, 0.532], [10.806, 9.996, 1.855], [4.739, 11.249, 9.484], [5.417, 0.72, 4.688], [12.346, 8.76, 3.194], [7.181, 3.143, 9.308], [10.791, 6.457, 6.11], [0.462, 9.235, 2.157], [13.005, 10.833, 13.178], [13.939, 8.113, 8.568], [1.812, 8.99, 5.585], [6.57, 9.89, 8.992], [10.715, 4.285, 1.631], [4.153, 2.775, 4.18], [2.383, 9.225, 12.756], [6.7, 12.217, 6.63], [1.585, 6.523, 3.677], [3.135, 6.501, 8.237], [13.283, 1.615, 7.86], [10.861, 4.193, 5.394], [9.988, 7.741, 4.336], [8.89, 0.625, 7.019], [5.725, 5.573, 11.962], [10.745, 10.074, 7.284], [3.398, 0.511, 12.521], [8.57, 5.079, 9.233], [13.518, 5.868, 1.092], [6.709, 8.625, 11.025], [11.263, 9.287, 13.733], [3.467, 2.51, 7.281], [10.175, 5.904, 12.297], [11.424, 1.129, 3.883]]}}, "structure_relaxed_by_dft": {"cubic_cell_side_angstrom": 14.188, "positions_angstrom": {"Ag": [[1.422, 1.366, 11.206], [8.482, 7.295, 7.621], [11.838, 6.798, 9.047], [3.158, 1.28, 0.913], [7.79, 8.739, 5.03], [11.053, 2.6, 7.8], [5.27, 4.344, 8.166], [5.968, 11.887, 13.168]], "Se": [[13.39, 10.012, 10.869], [11.365, 0.669, 10.825], [8.697, 3.198, 2.229], [12.96, 5.912, 12.4], [13.637, 0.387, 13.474], [1.639, 12.425, 7.207], [9.085, 1.362, 13.703], [5.346, 7.709, 5.459], [13.406, 2.728, 13.663], [3.611, 12.48, 12.35], [1.613, 13.877, 2.414], [13.751, 2.756, 10.153], [7.805, 4.529, 3.958], [7.639, 2.28, 7.187], [13.27, 0.064, 5.04], [8.467, 12.658, 10.339], [13.643, 13.632, 1.419], [1.651, 4.428, 1.787], [10.469, 13.526, 2.809], [10.093, 11.846, 4.442], [6.89, 0.595, 2.983], [3.78, 5.242, 12.366], [11.021, 4.494, 9.7], [2.942, 9.895, 9.067], [6.6, 6.009, 6.552], [5.574, 13.649, 1.29], [1.409, 10.756, 3.902], [1.003, 1.148, 4.234], [0.345, 3.837, 6.586], [3.224, 12.956, 5.636], [3.153, 8.214, 0.285], [3.278, 3.682, 10.653], [10.022, 8.803, 8.963], [13.656, 9.312, 6.68], [13.983, 7.056, 14.143], [6.645, 13.588, 11.319], [7.805, 11.415, 4.62], [6.994, 6.351, 2.635], [5.363, 9.13, 0.171], [8.047, 10.705, 13.98], [10.437, 2.506, 12.256], [1.618, 11.529, 13.545], [3.493, 7.931, 10.278], [13.044, 3.826, 4.741], [2.253, 5.241, 5.116], [13.481, 11.827, 9.422], [8.863, 9.857, 12.006], [4.844, 11.232, 6.046], [4.622, 3.235, 1.885], [6.912, 2.045, 13.062], [5.61, 10.0, 2.352], [10.381, 13.017, 11.758], [4.357, 0.584, 8.445], [1.469, 3.468, 13.778], [1.731, 4.946, 9.385], [4.336, 11.963, 2.335], [6.986, 4.327, 13.848], [2.347, 13.907, 9.138], [4.831, 6.509, 3.424], [11.37, 12.109, 8.41], [10.403, 6.291, 0.911], [10.909, 10.117, 1.654], [4.829, 11.184, 9.687], [5.546, 1.059, 4.788], [12.36, 8.954, 3.154], [7.437, 3.15, 9.421], [10.914, 6.587, 6.073], [0.355, 9.607, 2.204], [13.027, 11.167, 13.085], [14.005, 8.132, 8.633], [1.832, 9.013, 5.632], [6.676, 9.878, 9.022], [10.823, 4.143, 1.806], [3.856, 2.638, 3.964], [2.177, 9.414, 12.698], [6.786, 12.366, 6.648], [1.311, 7.13, 4.189], [3.368, 6.398, 8.468], [13.597, 1.914, 7.973], [10.911, 4.275, 5.607], [9.999, 7.686, 4.2], [9.385, 0.766, 7.201], [6.108, 5.499, 12.034], [10.959, 10.092, 7.234], [3.444, 0.61, 12.578], [8.72, 5.152, 9.571], [13.774, 5.597, 1.797], [7.024, 8.643, 10.998], [11.506, 9.423, 13.703], [3.809, 2.443, 7.102], [10.54, 6.083, 12.798], [11.38, 1.114, 4.018]]}}, "run_times": ["melt and quench on the learned potential PET-MAD-S 1.6 (with VASP's single points, to correct its pressure), 6 runs (100 atoms): 6,003 to 8,448 s each on 4 vCPUs (AMD EPYC).", "r²SCAN+rVV10 relaxation in VASP, 6 runs (100 atoms): 1,022 to 2,363 s each on 16 vCPUs (AMD EPYC).", "r²SCAN response to a field in VASP, with no result, 3 runs: 104 to 9,102 s each on 16 vCPUs (AMD EPYC).", "r²SCAN+rVV10 elastic constants in VASP, 6 runs (100 atoms): 876 to 3,050 s each on 16 vCPUs (AMD EPYC, Intel Xeon).", "HSE06 levels in VASP, 4 runs (100 atoms): 209 to 486 s each on 16 vCPUs (AMD EPYC, Intel Xeon).", "r²SCAN optical spectrum in VASP, 4 runs (100 atoms): 503 to 721 s each on 16 vCPUs (AMD EPYC, Intel Xeon).", "r²SCAN response to a field in VASP (100 atoms): 8,758 s on 16 vCPUs (AMD EPYC).", "r²SCAN+rVV10 force constants in VASP (100 atoms): 605 s on 16 vCPUs (AMD EPYC)."]}